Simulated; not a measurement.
{"formula": "CrAs", "space_group": "P6_3/mmc", "property": "the elastic constants, and the bulk, shear and Young's moduli, in a hybrid", "method": {"name": "small strains in a hybrid, starting from the crystal as relaxed in r²SCAN0", "program": "dft", "run_in": "r²SCAN0", "as_run": ["There are no reliable elastic constants in r²SCAN0. A cell loses over half of its gap, as it does where the electrons end in another state."], "in_general": "The crystal is strained slightly along each independent direction, in the hybrid that relaxed it and its own magnetic order. Each cell's atoms are relaxed on a coarse k-mesh, and r²SCAN's change of stress on a fine one corrects for that, except in a magnetic or correlated insulator, or where a strain nearly closes r²SCAN's gap. The moduli are Hill's means at 0 K. The DFT code relaxes the crystal and each strained cell's atoms, and gives the stresses. Our own scripts combine them and fit the constants."}, "caution": "Some of these results are doubtful; see the notes after them.", "structure": {"cell": {"a": 3.754, "c": 5.615}, "sites": [["Cr", "2a", 0, 0, 0], ["As", "2c", "1/3", "2/3", 0.25]], "relaxed_in": "r²SCAN0", "starting_structure": "a measured one from the Crystallography Open Database"}, "values": {"bulk_modulus_in_GPa": null, "shear_modulus_in_GPa": null, "Young's_modulus_in_GPa": null}, "notes_on_the_results": {"notes": ["There are no reliable elastic constants in r²SCAN0. A cell loses over half of its gap, as it does where the electrons end in another state.", "A linear fit to the stresses all the same gives, in GPa, C₁₁ = 184, C₁₂ = 63.9, C₁₃ = 68.3, C₃₃ = 159, C₄₄ = 102 (atoms relaxed under strains of about 1%, x along a and y in the plane of a and b, averaged over magnetic domains). Hill's mean of those gives a bulk modulus of 103 GPa and a shear modulus of 71.2 GPa. These numbers may be far off, and don't count as results."]}, "run_times": {"this_calculation": ["r²SCAN0 relaxation in a fixed cell for the elastic constants, 7 runs (8 atoms, 108 k-points, spin-polarised): from 78 s to 3.6 min (both of those: 3 steps) on 16 vCPUs, summing to 14 min."]}}